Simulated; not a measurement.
{"film": "amorphous In–Ga–Zn oxide (In:Ga:Zn = 3:1:2)", "defect": "one added H", "series": "Added H atoms in amorphous In–Ga–Zn oxide (In:Ga:Zn = 3:1:2), from site to site", "method": "Plane-wave PAW DFT in our DFT code, at the one k-point (¼, ¼, ¼) and at the film's own fixed lattice. r²SCAN found the structures, with the middle of a smooth cutoff at 330 eV in the searches and then at 540 eV. HSE06, DD-PBE0 and HISS are single points at those structures, at 510 eV. DD-PBE0 has 1/ε∞ = 0.26 of exact exchange, by the film's calculated ε∞, and HISS is a double range-separated hybrid. An even number of electrons was relaxed without spin, and then tested for a lower magnetic state in r²SCAN, but in the hybrids only at saddles with a narrow gap. \"HSE06, relaxed\" is no single point, but has each structure converged again in HSE06. At each charge DFT relaxed starting structures about the site, and for a full shell that stayed there a learned potential proposed more. The lowest form at the site was taken, which needn't be the lowest in the cell. Where hops were searched, it then settled, step by step, into any lower minimum that it reaches with its electrons kept, either over less than 0.2 eV or, if that minimum is no hop away, by a way no higher than its lowest hop. Values are for the settled form unless they say otherwise. H was searched throughout one sphere, of radius 3.5 Å about an O, so its forms lie at different places. At +1 it's a hydroxyl. At −1 it was searched as H⁻ on metal, and separately as a hydroxyl beside two electrons that metals trap within 4.2 Å of the H, and a level takes the lower of those in each method unless it says otherwise. That second search mostly began by drawing two metals together as the O between them made way. It had no learned potential, hops or settling, so how fast its form arises is unknown, and charge 0 wasn't started from it. A formation energy has the Fermi level at the conduction edge, counts O from ½O₂ and H from ½H₂ at rest, and has Kumagai and Oba's correction for a charge's images. A level (q/q′) is the Fermi level at which those charges tie. Levels are counted from the same method's conduction edge in the perfect cell, with its atoms at rest, so a negative one is in the gap and a positive one in the band. That edge is at Γ, from a 2×2×2 mesh. Electrons that spread over more than a quarter of the atoms are the band's, and give no value. Atoms' shares and charges, lengths and harmonic wavenumbers are r²SCAN's. A free energy adds the ideal gas and three modes for each atom that comes or goes, and no other change in the film's vibrations or edges. To see whether the glass itself had relaxed, each full shell's form was undone, with any missing O put back in the best of up to 25 holes. A form one hop away wasn't, and may include such a gain. It's the end of one of the lowest few hops, and others may end lower. In, Ga and Zn count as bonded to O within 2.65, 2.35 and 2.5 Å, and to H within 2.45, 2.2 and 2.25. A bond to O is broken or made if it passes that by 0.15 Å on both sides. Coordinates are in Å from the O, the vacant site, the H or the middle of two H.", "film's_making": "The film is modelled by 7 cubic, periodic and stoichiometric cells of 168 atoms, with no surface and no hydrogen of their own. A learned potential cooled each from a melt, at 10 K/ps from 1,900 to 700 K, at no pressure. 1 more of this film's cells was dropped for beginning to crystallise. r²SCAN relaxed the cells to zero pressure, though a cube keeps a shear stress of about 1 GPa, and aged them: it put a vacancy (neutral, and +2) or a proton at each O, or a hydride beside each metal atom, relaxed, undid that and relaxed again, and kept any form that was over 0.04 eV lower with no O–O or metal–metal bond. A wider search can still find lower ones. A sputtered or ALD film isn't made so, and its structure may differ.", "known_errors": "At 34 sites r²SCAN's search was repeated with twice the effort and another seed. Of their 60 forms, 49 kept their energy within 0.05 eV. Seven came out lower, by up to 0.4 eV (about 30% of r²SCAN's gap), and four higher, by up to 0.75. Forms in five compositions were relaxed again in cells eight times as large, in r²SCAN at the lower cutoff and with no new search. Some bare vacancies then gave their electrons to the band, and fell by 0.4 to 1.5 eV (30% of r²SCAN's gap or more), so the small cell can hold forms that a film wouldn't. They were all three neutral ones whose filled level lay within 0.3 eV of the conduction edge, three of 13 from there to 0.7, and seven of nine at +1 within 0.6, but none of 13 deeper forms. With electrons kept at the defect, 39 levels moved by 0.05 eV (root mean square; 4% of that gap), and 81 formation energies by 0.06, but 20 others, in which more than five atoms move over 0.5 Å, by 0.18 (15%). At the same structures, 16 r²SCAN levels differed in VASP by 0.04 eV, and 40 formation energies by 0.07 (root mean squares; 3 and 5% of the gap). From each method's conduction edge, 29 levels lay on average 0.57 eV higher in r²SCAN than in the RPA with G₀W₀'s edge, and 0.40 higher in HSE06 (19 and 14% of G₀W₀'s gap). DD-PBE0's and HISS's differed from the RPA's by 2 and 5% of it (root mean squares), though their gaps are 17% wider. Those tests were made before the hydroxyl was searched at −1. With about twice the starts its energy stayed within 0.05 eV at 17 of 24 sites, fell at six, by up to 0.3 eV (about 25% of r²SCAN's gap), and rose at one, by 0.4. A site then also starts from the whole cell's other minima, which lowered about one in eight, by a median of 0.3 eV and up to 1.2. Others may be missed by as much. In cells eight times as large, 20 forms with two electrons trapped beside one H were relaxed again too. Five of the nine whose filled level lay over r²SCAN's conduction edge or within 0.3 eV of it gave them to the band, but none of 11 deeper ones. With their electrons kept, their levels moved by 0.05 eV (root mean square; 3% of r²SCAN's gap). With the hydroxyl, 13 r²SCAN levels differed in VASP by 0.02 eV (2% of the gap), and 11 lay on average 0.57 eV over the RPA's, HSE06's 0.36 over, DD-PBE0's 0.04 under and HISS's 0.06 over (19, 12, 1 and 2% of G₀W₀'s gap). The correction for images puts its whole charge at the H, which by a model of two point charges lowers its level by about 0.02 eV.", "lab_check": "We found no measured thermodynamic level or formation energy of this defect in an amorphous film, so those and their trends with composition are unchecked. r²SCAN and HSE06 make H a shallow donor in crystalline ZnO, In₂O₃ and β-Ga₂O₃, as H or muonium is observed to be, while DD-PBE0 and HISS put its (+1/−1) level 0.3 eV under β-Ga₂O₃'s conduction edge. In dense amorphous InGaZnO₄ each method makes the lowest H⁺ stabler than the lowest H⁻ up to the conduction edge, in all eight cells, and in HSE06 no neutral atom was stable at any of 58 sites, as measured carriers and muons imply. A hydroxyl beside two trapped electrons, which was searched after that check, is stabler than the cell's lowest H⁺ at the edge in one of them in DD-PBE0 and HISS, and in none in r²SCAN or HSE06. With no bar set, H⁻'s filled level there (at the 50 or so sites where it stood out from the valence band) was on average 27% shallower in HSE06 than a measured state that grows with H but may be OH's, and 3 to 6% deeper in HISS and DD-PBE0. Five of hydrogen's harmonic wavenumbers in crystalline ZnO and In₂O₃ were 5.3% from measured ones in r²SCAN (root mean square, with the stretches' anharmonicity taken out), which just misses our bar of 5%. HSE06's gap of amorphous InGaZnO₄ is 21% under measured ones, and DD-PBE0's and HISS's are 8 to 9% over.", "cell": {"atoms": "In36 Ga12 Zn24 O96", "side_Å": 12.89, "film's_density_g/cm³": 6.19}, "site": "cell 7, site 147, an O that was chosen at random, apart from its cell's others", "cell's_gap_eV": {"r²SCAN": 1.17, "HSE06": 2.23, "DD-PBE0": 3.02, "HISS": 3.18, "HSE06, relaxed": 2.19}, "calculated_static_permittivity_in_the_correction": 13.9, "charges": [{"charge": "+1", "starting_structures": "57, of which 8 went to another place or bonding", "hydrogen_is": "a hydroxyl", "hydrogen": [{"nearest_O_Å": 0.979, "next_O_Å": 2.03, "between_those_O_Å": 2.92, "nearest_O's_metals": "In at 2.25 Å (5 O), In at 2.27 Å (5 O), In at 2.51 Å (7 O)", "Bader_charge_e": 0.58}], "from_the_chosen_site_Å": 3.31, "film's_change": {"furthest_move": "O by 0.36 Å", "bonds_broken": "1 Zn–O"}, "atoms_within_3.5_Å_xyz": "H 0.00 0.00 0.00; O 0.79 0.15 -0.56; O -1.27 -1.23 0.98; Zn 0.08 -0.89 2.34; In 0.27 -1.49 -2.02; O 1.56 -1.81 1.35; In 0.34 1.63 -2.22; O -1.12 -0.07 -2.57; O -2.04 1.57 1.19; In 2.51 0.64 1.19; Ga -2.82 -0.21 0.82; O 1.22 0.76 2.81; O 1.45 2.80 0.60; O -1.07 2.85 -1.23; O -0.54 -3.11 -1.04; In -0.61 3.31 0.91", "H's_wavenumbers_cm⁻¹": [3492, 983, 762], "formation_energy_eV": {"r²SCAN": -1.04, "HSE06": -0.88, "DD-PBE0": -0.55, "HISS": -0.57, "HSE06, relaxed": -0.86}, "of_which_the_images'_correction_in_r²SCAN_eV": 0.09, "to_add_for_a_free_energy_eV": {"for its H, against 0.05 bar of H₂": {"100 °C": 0.44}}}, {"charge": "0", "searched_without": "any start from the hydroxyl beside trapped electrons, which with one electron may be a form too, and the lowest", "starting_structures": "2, of which 1 gave electrons to the conduction band", "hydrogen_is": "H on metal", "hydrogen": [{"nearest_O_Å": 2.269, "its_metals": "Zn at 1.90 Å (4 O), In at 2.08 Å (5 O), In at 2.44 Å (5 O)", "Bader_charge_e": -0.2}], "from_the_chosen_site_Å": 2.93, "film's_change": {"furthest_move": "Zn by 0.16 Å"}, "formation_energy_eV": {"r²SCAN": 2.0, "HSE06": 2.3, "DD-PBE0": 2.31, "HISS": 2.42}}, {"charge": "−1", "searched_as": "H⁻ on metal", "starting_structures": "45, of which 8 went to another place or bonding and 7 gave electrons to the conduction band", "hydrogen_is": "H on metal", "hydrogen": [{"nearest_O_Å": 2.473, "its_metals": "In at 1.90 Å (5 O), In at 1.95 Å (5 O)", "Bader_charge_e": -0.44}], "from_the_chosen_site_Å": 2.57, "film's_change": {"furthest_move": "O by 0.24 Å"}, "atoms_within_3.5_Å_xyz": "H 0.00 0.00 0.00; In -0.82 -1.15 1.26; In -1.48 0.86 -0.94; Zn 1.88 -1.30 -0.19; O 2.07 0.33 -1.31; O -0.32 0.63 2.40; O -0.77 -0.92 -2.31; O 0.32 -2.59 0.17; O -2.58 -0.78 -0.22; O -0.80 2.59 0.20; Zn 1.14 2.37 -0.87; O -0.13 1.84 -2.35; O 2.68 -0.62 1.57; In 0.91 0.06 -3.06; Zn -0.38 -2.82 -1.68; O 2.09 2.57 0.82", "H's_wavenumbers_cm⁻¹": [1323, 1066, 814], "highest_filled_Kohn–Sham_level_with_over_8%_on_H,_where_near_or_over_the_valence_edge_eV": {"r²SCAN": -1.01, "HSE06": -1.85, "DD-PBE0": -2.61, "HISS": -2.64, "HSE06, relaxed": -1.93}, "formation_energy_eV": {"r²SCAN": 1.04, "HSE06": 0.83, "DD-PBE0": 0.47, "HISS": 0.34, "HSE06, relaxed": 0.79}, "of_which_the_images'_correction_in_r²SCAN_eV": 0.1, "to_add_for_a_free_energy_eV": {"for its H, against 0.05 bar of H₂": {"100 °C": 0.32, "250 °C": 0.44}}}, {"charge": "−1", "searched_as": "a hydroxyl beside two trapped electrons", "starting_structures": "101, of which 51 gave electrons to the conduction band, 12 went to another place or bonding and 6 trapped their charge elsewhere in the film", "hydrogen_is": "a hydroxyl", "hydrogen": [{"nearest_O_Å": 1.041, "next_O_Å": 1.46, "between_those_O_Å": 2.5, "nearest_O's_metals": "Ga at 1.92 Å (4 O), In at 2.24 Å (5 O), In at 2.27 Å (6 O)", "Bader_charge_e": 0.63}], "trapped_electrons": {"of_the_highest_filled_level": "In with 4 O has 18% (and gains 0.55 e), In with 5 O has 14% (and gains 0.35 e)", "closest_of_those_metals": "In–In at 2.78 Å, against 3.27 in the perfect film"}, "from_the_chosen_site_Å": 2.08, "film's_change": {"furthest_move": "O by 1.04 Å", "move_over_0.5_Å": "1 O", "bonds_broken": "1 In–O", "bonds_made": "1 Zn–O"}, "atoms_within_3.5_Å_xyz": "H 0.00 0.00 0.00; O 0.90 -0.39 0.35; O -1.32 0.42 -0.46; Ga 0.79 -2.17 -0.34; Zn -0.74 2.28 -0.54; In 0.28 -0.79 2.50; O 0.46 -1.63 -2.11; O 1.25 2.35 -0.57; O -0.28 -2.51 1.17; In -1.75 -0.70 -2.08; Zn -2.65 0.10 0.94; O -1.43 0.49 2.38; In 2.68 0.97 0.27; O 1.07 1.17 2.92; Zn 2.09 -0.57 -2.69; O -1.33 3.02 1.14", "H's_wavenumbers_cm⁻¹": [2285, 1301, 1154], "trapped_electrons'_Kohn–Sham_level_eV": {"r²SCAN": 0.1, "HSE06": -0.38, "DD-PBE0": -1.08, "HISS": -0.79, "HSE06, relaxed": -0.61}, "formation_energy_eV": {"r²SCAN": 0.54, "HSE06": 0.28, "DD-PBE0": -0.05, "HISS": -0.04, "HSE06, relaxed": 0.24}, "of_which_the_images'_correction_in_r²SCAN_eV": 0.06, "to_add_for_a_free_energy_eV": {"for its H, against 0.05 bar of H₂": {"100 °C": 0.41}}, "relaxed_at_+1,_in_r²SCAN_at_the_lower_cutoff": {"over_the_form_given_at_+1_eV": 0.37, "film's_furthest_atom_from_its_first_place_Å": 0.47}}], "level_(+1/−1)_from_the_conduction_edge_eV": {"r²SCAN": 0.79, "HSE06": 0.58, "DD-PBE0": 0.25, "HISS": 0.27, "HSE06, relaxed": 0.55}, "that_level_with_each_form_at_−1_eV": {"searched as H⁻ on metal": {"r²SCAN": 1.04, "HSE06": 0.85, "DD-PBE0": 0.51, "HISS": 0.45, "HSE06, relaxed": 0.83}, "searched as a hydroxyl beside two trapped electrons": {"r²SCAN": 0.79, "HSE06": 0.58, "DD-PBE0": 0.25, "HISS": 0.27, "HSE06, relaxed": 0.55}}, "stable_charge_at_the_conduction_edge,_before_any_hop": {"r²SCAN": "+1", "HSE06": "+1", "DD-PBE0": "+1", "HISS": "+1", "HSE06, relaxed": "+1"}, "those_methods_agree_on_it": true, "notes": ["At charge 0, in relaxed HSE06, the electrons lie in the conduction band, so there is no value.", "At charge 0, the program warns of gap_may_close in relaxed HSE06.", "At charge 0, relaxing in HSE06 led to another structure, with a move of 1.9 Å, so that has no value.", "In the second form at −1, in r²SCAN, the highest filled level lies over the conduction edge or within 0.3 eV of it, so in a larger cell the band may take its electrons."], "note_on_the_runs": "A run of rough relaxations has up to four, with the time of all and the steps of the longest.", "run_times": ["rough r²SCAN relaxations of a search, in our DFT code, 32 runs (168 to 169 atoms): 68 to 628 s each on 8 vCPUs (AMD EPYC, Intel Xeon).", "relaxations with a learned potential, and not DFT, 2 runs (169 atoms): 6 to 7 s each on one shared H100.", "r²SCAN relaxation and single point, in our DFT code, 4 runs (169 atoms): 222 to 362 s each on 8 vCPUs (AMD EPYC).", "single points in HSE06, DD-PBE0, HISS, with the search for lower states, in our DFT code, 4 runs (168 to 169 atoms): 41 to 124 s each on one H200.", "HSE06 relaxation and single point, in our DFT code, 4 runs (168 to 169 atoms): 23 to 58 s each on one H200.", "r²SCAN force constants by finite differences, in our DFT code, 3 runs (169 atoms): 192 to 696 s each on 8 vCPUs (AMD EPYC, Intel Xeon).", "the molecule H₂ in each method, in our DFT code (2 atoms): 46 s on one H200.", "rough r²SCAN relaxations of a search, in our DFT code, 28 runs (168 to 169 atoms): 232 to 2,950 s each on 4 vCPUs (AMD EPYC, Intel Xeon).", "single points in HSE06, DD-PBE0, HISS, with the search for lower states, in our DFT code (169 atoms): 60 s on one H100.", "HSE06 relaxation and single point, in our DFT code (169 atoms): 32 s on one H100.", "r²SCAN relaxation and single point, in our DFT code (168 atoms): 12 s on one H200.", "single points in r²SCAN, HSE06, DD-PBE0, HISS, with the search for lower states, in our DFT code (168 atoms): 132 s on one H200.", "single points in HSE06, with the search for lower states, in our DFT code (168 atoms): 43 s on one H200."]}